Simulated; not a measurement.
{"formula": "C9H7N7", "space_group": "Pc", "property": "Bader charges", "method": {"name": "r²SCAN+rVV10, with Bader's analysis of the density", "program": "our DFT code", "known_error": "In our tests on over 100 crystals, our DFT code's and VASP's mean charges of an element differed by 0.01 e in the median, and by about 0.3 e at most, in perchlorates, where our DFT code's match a calculation with all the electrons."}, "notes": ["Sites are numbered by element in the order of the structure's list, and are given only where an element's atoms differ by 0.05 e or more.", "A Bader charge is not an oxidation state: in a salt it's usually smaller, and in an alloy it also counts how the atoms share the space.", "Our own script averages the atoms' charges, and gives any maximum of the density on a bond between two like atoms of a non-metal or metalloid to those atoms.", "The remaining notes are on the crystal's structure and ground state.", "In a crystal of molecules, the gap in r²SCAN+rVV10 was typically 35 to 45% narrower than by G₀W₀ in our tests."], "structure": {"cell": {"a": 3.6, "b": 7.729, "c": 15.44, "beta": 92.56}, "sites": [["C", "2a", 0, 0.0001, 0], ["C", "2a", 0.1065, 0.1382, 0.9424], ["C", "2a", 0.1165, 0.3096, 0.9713], ["C", "2a", 0.209, 0.0995, 0.8584], ["C", "2a", 0.2331, 0.4396, 0.9174], ["C", "2a", 0.3277, 0.2288, 0.804], ["C", "2a", 0.34, 0.3983, 0.8342], ["C", "2a", 0.4691, 0.4556, 0.193], ["C", "2a", 0.6233, 0.314, 0.3101], ["H", "2a", 0.0334, 0.3429, 0.0358], ["H", "2a", 0.1946, 0.0321, 0.3347], ["H", "2a", 0.2372, 0.4277, 0.4399], ["H", "2a", 0.4188, 0.1961, 0.7401], ["H", "2a", 0.3595, 0.4453, 0.6496], ["H", "2a", 0.6706, 0.282, 0.3777], ["H", "2a", 0.7488, 0.1333, 0.1057], ["N", "2a", 0.0543, 0.1682, 0.4886], ["N", "2a", 0.4682, 0.4661, 0.2812], ["N", "2a", 0.6139, 0.3074, 0.1706], ["N", "2a", 0.7142, 0.2177, 0.2451], ["N", "2a", 0.7954, 0.1353, 0.6123], ["N", "2a", 0.8416, 0.0206, 0.0765], ["N", "2a", 0.9245, 0.2472, 0.5591]], "relaxed_in": "r²SCAN+rVV10", "starting_structure": "a measured one from the Crystallography Open Database"}, "values": {"mean_charges_e": {"C": 0.38, "H": 0.19, "N": -0.68}, "charges_of_unlike_sites_e": {"C1": 1.04, "C2": 0.02, "C3": -0.02, "C4": 0.0, "C5": -0.01, "C6": 0.01, "C7": 0.31, "C8": 1.05, "C9": 1.05, "H1": 0.09, "H2": 0.11, "H3": 0.12, "H4": 0.12, "H5": 0.18, "H6": 0.17, "H7": 0.56, "N1": -0.73, "N2": -1.38, "N3": -0.82, "N4": -0.77, "N5": -0.08, "N6": -0.88, "N7": -0.11}, "mean_basin_volumes_Å3": {"C": 9.4, "H": 5.0, "N": 13.6}}, "ground_state": {"method": "r²SCAN+rVV10", "program": "our DFT code", "energy_above_hull_meV_per_atom": 274, "magnetic_order": "none"}, "notes_on_the_results": {"notes": ["The remaining notes are on the crystal's structure and ground state.", "Its volume ends 5% smaller than in the measured structure from which it began. The calculation leaves out thermal and zero-point expansion."]}, "run_times": {"this_property": ["Our DFT code, r²SCAN+rVV10 single point with Bader charges (46 atoms, 96 k-points): 33 s on 16 vCPUs (Intel Xeon)."]}}